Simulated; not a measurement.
{"formula": "LiLaEuSe3", "space_group": "C2/m", "property": "band gap", "method": {"name": "HSE06, without phonons or spin–orbit coupling", "program": "our DFT code", "known_error": "In our tests on three rock-salt chalcogenides of divalent europium, HSE06's gap was 1 to 1.5 eV narrower than the measured one, and we have no test on its other compounds."}, "notes": ["Whether the gap is direct is judged in the zone of the magnetic cell, which is twice as large as the crystal's primitive cell and folds its bands.", "With divalent europium this gap depends on the code: VASP's is usually about 0.3 eV narrower than our DFT code's.", "HSE06 with spin–orbit coupling isn't set up here for magnets.", "The remaining notes are on the crystal's structure and ground state.", "r²SCAN can make the volume of a compound of divalent Eu 5% too small."], "caution": "The crystal's structure or ground state is in some doubt; see the notes after the results.", "values": {"band_gap_eV": 1.03, "gap_type": "indirect", "least_direct_gap_eV": 1.07, "band_gap_with_spin_orbit_eV": null}, "structure": {"cell": {"a": 18.145, "b": 4.18, "c": 8.647, "beta": 104.31}, "sites": [["Li", "4i", -0.0043, 0, 0.6975], ["La", "4i", 0.3328, 0, 0.4001], ["Eu", "4i", 0.369, 0, 0.9322], ["Se", "2a", 0, 0, 0], ["Se", "2d", 0, 0.5, 0.5], ["Se", "4i", 0.1634, 0, 0.3466], ["Se", "4i", 0.1775, 0, 0.8432]], "relaxed_in": "r²SCAN+rVV10", "starting_structure": "a calculated one from the Open Quantum Materials Database"}, "ground_state": {"method": "r²SCAN+rVV10", "program": "our DFT code", "energy_above_hull_meV_per_atom": 57, "band_gap_eV": 0.0, "magnetic_order": "antiferromagnetic", "kind_of_order_is_decided_in_this_method": false}, "notes_on_the_results": {"notes": ["The structure was relaxed as a metal's, since r²SCAN+rVV10 leaves it no gap.", "The remaining notes are on the crystal's structure and ground state.", "The magnetic order is undecided, since the lowest states are too close to rank with confidence.", "r²SCAN puts europium's filled 4f states too high, which often closes a gap. In that functional the crystal's electrons nearly fill whole bands, so the real one may well be a semiconductor.", "r²SCAN+rVV10 can choose the wrong magnetic order in a metal."]}, "run_times": {"this_property": ["Our DFT code, HSE06 single point with band energies (24 atoms, 24 k-points, bands at 2 k-points, spin-polarised): 2.2 min on 32 vCPUs (Intel Xeon)."]}}